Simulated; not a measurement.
{"formula": "BaCa2MgTe4", "space_group": "Cmcm", "property": "spin–orbit splittings at the band edges", "method": {"name": "r²SCAN with spin–orbit coupling", "program": "dft", "known_error": "In our tests on 11 semiconductors with no atom heavier than tellurium, r²SCAN's split-off energies were typically 5% under the measured ones (in Carrier and Wei, arXiv:cond-mat/0403409), while its gaps are usually too narrow, and its spin splittings have had only one test against measurement (Sakano et al., arXiv:1205.3005)."}, "notes": ["The bands, and so the gap, were made self-consistent with spin–orbit coupling, with no atom moved.", "The crystal has an inversion, which with time reversal keeps every level twofold, so no band's spins are split.", "Coordinates of k are in the reciprocal axes of the conventional cell.", "The remaining notes are on the crystal's structure and ground state.", "The gap in r²SCAN+rVV10 is typically 20 to 30% too narrow, by our tests.", "With spin–orbit coupling a gap in r²SCAN+rVV10 is usually too narrow, so it needn't be nearer the real one than the gap without."], "structure": {"cell": {"a": 4.57, "b": 15.316, "c": 15.656}, "sites": [["Ba", "4c", 0, 0.1226, 0.25], ["Ca", "8f", 0, 0.3723, 0.0535], ["Mg", "4c", 0, 0.8479, 0.25], ["Te", "4a", 0, 0, 0], ["Te", "4c", 0, 0.4501, 0.25], ["Te", "8f", 0, 0.2653, 0.616]], "relaxed_in": "r²SCAN+rVV10", "starting_structure": "a calculated one from the Alexandria database"}, "values": {"r²SCAN_gap_without_the_coupling_eV": 1.76, "r²SCAN_gap_with_the_coupling_eV": 1.58, "valence_top_at": "Γ", "conduction_bottom_at": "zone-boundary point k = (0, 1, 0)", "valence_spin_splitting_meV": 0, "valence_spin_splitting_coefficient_α_eV_Å": 0, "conduction_spin_splitting_meV": 0, "conduction_spin_splitting_coefficient_α_eV_Å": 0}, "ground_state": {"method": "r²SCAN+rVV10", "program": "dft", "energy_above_hull_meV_per_atom": 46, "magnetic_order": "none"}, "notes_on_the_results": {"notes": ["Without the coupling, neither edge is a threefold level that lies clear of the other bands, so no split-off energy is given."]}, "run_times": {"this_property": ["r²SCAN single point, 2 runs (16 atoms): 18 s (24 k-points) and 30 s (80 k-points) on 4 vCPUs (AMD EPYC).", "r²SCAN single point with band energies (16 atoms, 24 k-points, bands at 28 k-points): 17 s on 16 vCPUs (AMD EPYC).", "r²SCAN single point with band energies, 2 runs (16 atoms, 24 k-points): 19 s (bands at 7 k-points) and 25 s (bands at 8 k-points) on 4 vCPUs (AMD EPYC).", "r²SCAN+SOC single point with band energies (16 atoms, 24 k-points, with a search for the band edges over many further k-points): 33 s on 16 vCPUs (AMD EPYC).", "Together these used 19 vCPU-minutes."]}}